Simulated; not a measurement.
{"formula": "Ba4Ir6O19", "space_group": "I23", "property": "relaxed structure and formation energy", "method": {"name": "r²SCAN", "program": "Our DFT code, and our DFT code for spin–orbit coupling, in r²SCAN's locally collinear form", "known_error": "On oxides and halides in our tests, it missed measured formation enthalpies by 0.07 eV per atom and volumes by 1% on average. Its competing phases and elements may have used one too. Put on one zero, their energies agreed within 0.13 meV per atom in nine of ten, but about one magnetic run in fifty ended in another state."}, "notes": ["A learned potential took the relaxation's first steps, and DFT finished it. No distortion of lower symmetry was looked for, except any that an order of spins or orbitals brings, so the crystal may be unstable against one.", "The values with spin–orbit coupling rest on a further run, with no atom moved and the spins started along c. All the others leave it out. In our tests on six compounds, our DFT code and VASP differed by 0.01 eV per atom on average in the coupling's effect on the formation energy.", "The hull is built from a list of measured and predicted phases of these elements, in the same method. Most of those were relaxed by a learned potential and then loosely by DFT, which in a few left the potential's cell as it was.", "In our tests the cohesive energies of 22 transition metals missed by 0.4 eV per atom on average, and a compound carries its elements' errors in proportion.", "The states at the Fermi level are averaged over about 0.1 eV.", "A label such as O1 counts that element's sites, in the structure's order.", "The formation energy is relative to bcc Ba, fcc Ir and O₂ molecules.", "Our list of phases has no other structure of this formula, so none was compared.", "Without a U, r²SCAN can turn an insulating oxide or halide with moments into a metal.", "The magnetic orders were compared without spin–orbit coupling, which is strong on Ir, and can change which is lowest.", "r²SCAN can give a metal moments that are too large, or that the real one lacks, and can choose the wrong order."], "caution": "Some of these results are doubtful; see the notes after them.", "values": {"formation_energy_eV_per_atom": -1.574, "energy_above_hull_meV_per_atom": 0, "cohesive_energy_eV_per_atom": 5.19, "band_gap_eV": 0.0, "states_at_fermi_level_per_eV_per_atom": 0.28, "unenhanced_sommerfeld_coefficient_mJ_per_K2_per_mol_of_atoms": 0.66, "density_g_per_cm3": 7.94, "volume_Å3_per_atom": 14.48, "magnetic_order": "antiferromagnetic", "kind_of_order_is_decided_in_this_method": true, "net_moment_μB_per_formula_unit": 0.0, "formation_energy_with_spin_orbit_eV_per_atom": -1.597, "band_gap_with_spin_orbit_eV": 0.0, "states_at_fermi_level_with_spin_orbit_per_eV_per_atom": 0.45, "dimensions_of_bonding": 3, "is_polar": false, "nearest_neighbours_Å": {"Ir–O": 1.93, "Ba–O": 2.52}, "neighbours": {"Ba": "10 O (7 at 2.52 to 2.85 and 3 at 3.21 Å)", "Ir": "6 O (2 at 1.93, 2 at 1.94 and 2 at 1.98 Å) [IrO₆ octahedron, angles 81 to 97°]", "O1": "4 Ba at 2.52 Å", "O2": "2 Ir at 1.98 Å (99° apart) and 2 Ba at 2.85 Å", "O3": "2 Ir at 1.93 and 1.94 Å (133° apart) and 2 Ba at 2.73 and 3.21 Å"}, "shortest_distances_of_other_pairs_Å": {"Ir–Ir": 3.01, "Ba–Ir": 3.57}, "lowest_mixture_of_other_formulas": [{"formula": "Ba3Ir2O9", "space_group": "R-3c", "share_of_atoms": 0.483, "formation_energy_eV_per_atom": -1.912, "structure_is_from": "Alexandria"}, {"formula": "Ba2Ir7O18", "space_group": "P-1", "share_of_atoms": 0.466, "formation_energy_eV_per_atom": -1.274, "structure_is_by_analogy": true}, {"formula": "IrO2", "space_group": "P4_2/mnm", "share_of_atoms": 0.052, "formation_energy_eV_per_atom": -0.949, "structure_is_from": "the Materials Project"}], "energy_above_that_mixture_meV_per_atom": -9}, "structure": {"cell": {"a": 9.435}, "sites": [["Ba", "8c", 0.1544, 0.1544, 0.1544], ["Ir", "12e", 0.1597, 0.5, 0], ["O", "2a", 0, 0, 0], ["O", "12d", 0.3634, 0, 0], ["O", "24f", 0.0093, 0.2962, 0.6533]], "relaxed_in": "r²SCAN", "before_relaxation": {"source": "a guess, made by putting other elements into another crystal's structure, and relaxing or resizing it with learned potentials", "space_group": "I23", "cell": {"a": 9.42}, "sites": [["Ba", "8c", 0.1551, 0.1551, 0.1551], ["Ir", "12e", 0.1594, 0.5, 0], ["O", "2a", 0, 0, 0], ["O", "12d", 0.363, 0, 0], ["O", "24f", 0.0118, 0.2952, 0.655]]}}, "notes_on_the_results": {"notes": ["Through its 10 O, Ba shares faces with 3 Ir, edges with 3 Ba and 3 Ir, and corners with 6 Ba and 3 Ir. Through its 6 O, Ir shares faces with 2 Ba, edges with 2 Ba and 1 Ir, and corners with 2 Ba and 4 Ir (Ir–O–Ir 133°).", "The relaxed crystal is itself among the listed phases, one built by analogy with a form of Sr₄Ir₆O₁₉.", "By the formula's charges, its Ir has four 5d electrons, and in an octahedron spin–orbit coupling usually leaves such an ion with no moment (J = 0). So the real crystal may well have no moments on Ir, and no order of them. In our tests K₂OsBr₆ and Ba₂YIrO₆ kept their moments even with the coupling, though both are really non-magnetic (Warzanowski et al., doi:10.1103/PhysRevB.108.125120, 2023; and Hammerath et al., arXiv:1707.06027, 2017).", "Spin–orbit coupling takes its largest spin moment from 0.45 to 0.27 μB.", "The run with the coupling was started afresh, and also from larger moments. The starts ended within 0.1 meV per atom of each other, and the first is given. With the coupling, single spins ended up to 24° from their starting order and axis, so its changes include that.", "With spin–orbit coupling, Ir's spin density can point many ways within each atom, and r²SCAN has no unique form for that. The run with it takes the locally collinear form, which follows the spin's direction at each point. The gap and Ir's spin can depend strongly on that choice, and on the code. The projected form, which is our DFT code's default and takes only the spin along one axis, tends to give narrower gaps, and the multicollinear form wider ones. None is known to be the most accurate. We haven't tested this form's energies or densities of states against another code."]}, "run_times": {"relaxation_and_ground_state": ["The learned potential PET-MAD, first guess at the structure, which DFT may not use (29 atoms): 15 s on 4 vCPUs (AMD EPYC).", "Our DFT code, r²SCAN single point, 2 runs (29 atoms): 12 s (4×4×4 k-mesh, light settings) and 17 s (3×3×3 k-mesh, spin-polarised) on 4 vCPUs (AMD EPYC).", "Our DFT code, r²SCAN single point, 14 runs: from 11 s (29 atoms, 6×6×6 k-mesh) to 2.2 min (58 atoms, 108 k-points, spin-polarised) on 16 vCPUs (AMD EPYC), summing to 8.3 min.", "Our DFT code, r²SCAN relaxation, 3 runs: from 15 s (29 atoms, 5×5×5 k-mesh, 3 steps) to 2.4 min (58 atoms, 50 k-points, spin-polarised, 5 steps) on 16 vCPUs (AMD EPYC), summing to 3.0 min.", "Our DFT code, r²SCAN single point with band energies (58 atoms, 108 k-points, bands at 78 k-points, spin-polarised): 4.3 min on 16 vCPUs (AMD EPYC).", "Our DFT code, r²SCAN single point (58 atoms, 30 k-points, with the density of states on a finer mesh, spin-polarised): 5.2 min on 16 vCPUs (Intel Xeon).", "Our DFT code, r²SCAN+SOC single point, 2 runs (58 atoms, 30 k-points, with the density of states on a finer mesh): 42 to 60 min each on 16 vCPUs (Intel Xeon).", "Together these used 33 vCPU-hours."]}}